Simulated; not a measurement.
{"formula": "La6AuSe5", "space_group": "C2/m", "property": "plasma frequency and Fermi velocity", "method": {"name": "r²SCAN+rVV10", "program": "The DFT code and BoltzTraP2 26.3.1", "known_error": "In our tests on 28 metals, its plasma frequencies missed the measured ones by 13% in the median and were mostly too high, most of all in the magnets Fe and FeSn, at 1.7 and 2.6 times the measured."}, "notes": ["BoltzTraP2 interpolated the bands from 1241 irreducible k-points. The sums over the Fermi surface are at 300 K, without spin–orbit coupling. The plasma frequency is Drude's, unscreened. All electrons are taken to have one mean free path λ, which isn't calculated. Correlations that make electrons heavier are left out."], "structure": {"cell": {"a": 7.486, "b": 12.955, "c": 7.478, "beta": 109.49}, "sites": [["La", "4i", 0.2501, 0, 0.7496], ["La", "8j", 0.2504, 0.3331, 0.7507], ["Au", "2a", 0, 0, 0], ["Se", "2d", 0, 0.5, 0.5], ["Se", "4g", 0, 0.334, 0], ["Se", "4h", 0, 0.1682, 0.5]], "relaxed_in": "r²SCAN+rVV10", "starting_structure": "a calculated one from the Alexandria database"}, "values": {"plasma_frequency_eV": 2.08, "rms_fermi_velocity_1e5_m_per_s": 2.98, "resistivity_times_mean_free_path_1e-16_ohm_m2": 36.5, "lowest_plasma_frequency_eV": 1.84, "highest_plasma_frequency_eV": 2.27, "resistivity_times_mean_free_path_along_best_axis_1e-16_ohm_m2": 30.9, "resistivity_times_mean_free_path_along_worst_axis_1e-16_ohm_m2": 44.4}, "ground_state": {"method": "r²SCAN+rVV10", "program": "dft", "energy_above_hull_meV_per_atom": 8, "magnetic_order": "none"}, "notes_on_the_results": {"notes": ["The plasma frequency is 2.27 eV at 8° from [101], 2.11 at 8° from [10−1] and 1.84 along b, with a root mean square of 2.08. On their own k-mesh, these sums have 0.53 states per eV and atom at the Fermi level.", "The resistivity times λ is 30.9 × 10⁻¹⁶ Ω m² at 6° from [101], 36.5 at 6° from [10−1] and 44.4 along b, with a harmonic mean of 36.5."]}, "run_times": {"this_property": ["r²SCAN+rVV10 single point with band energies, 7 runs (12 atoms, 135 k-points): from 19 s (bands at 77 k-points) to 82 s (bands at 1,241 k-points) on 16 vCPUs (AMD EPYC), summing to 5.8 min.", "BoltzTraP2, band interpolation and Boltzmann transport, 4 runs (12 atoms): from 3 s (7 bands, 77 irreducible k-points) to 7 s (8 bands, 1,241 irreducible k-points) on 4 vCPUs (AMD EPYC), summing to 18 s.", "Together these used 94 vCPU-minutes."]}}